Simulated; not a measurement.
{"formula": "ZrS3", "space_group": "P2_1/m", "property": "relaxed structure and ground state", "method": {"name": "r²SCANh", "program": "dft", "in_general": "The crystal is relaxed with density functional theory in a plane-wave PAW code, using r²SCANh, a hybrid of r²SCAN with a tenth of exact exchange, with spin. DFT starts from a learned potential's guess (PET-MAD or PET-OMat) where that lies near the starting structure, and from the starting structure too where the guess goes far. A few collinear magnetic orders are tried wherever a moment survives, and the relaxation keeps the starting symmetry unless such an order lowers it. All this is at 0 K, for perfectly ordered crystals, without zero-point energy, spin–orbit coupling, a Hubbard U or long-range dispersion forces. Here r²SCAN relaxes each crystal first and searches its magnetic orders. r²SCANh then relaxes it again on a coarser k-mesh, and its energy is corrected to the usual mesh by the change that r²SCAN shows between the two. That leaves an error of about 2 meV per atom in an insulator, and up to 20 in a metal. Where both functionals give a crystal no moments and a gap of over 0.15 eV, and r²SCAN shows that the coarser mesh displaces its structure, that is corrected in the same way."}, "values": {"volume_Å3_per_atom": 21.64, "density_g_per_cm3": 3.59, "formation_energy_eV_per_atom": -1.454, "band_gap_eV": 2.07, "least_direct_gap_eV": 2.09, "magnetic_order": "none"}, "structure": {"cell": {"a": 5.183, "b": 3.644, "c": 9.247, "beta": 97.52}, "sites": [["Zr", "2e", 0.2149, 0.25, 0.3495], ["S", "2e", 0.024, 0.25, 0.8211], ["S", "2e", 0.6267, 0.25, 0.8215], ["S", "2e", 0.7377, 0.25, 0.4474]], "relaxed_in": "r²SCANh", "starting_structure": "a calculated one from the Materials Project", "before_relaxation": {"space_group": "P2_1/m", "cell": {"a": 5.178, "b": 3.652, "c": 9.198, "beta": 97.42}, "sites": [["Zr", "2e", 0.2152, 0.25, 0.3482], ["S", "2e", 0.0234, 0.25, 0.8238], ["S", "2e", 0.6257, 0.25, 0.8241], ["S", "2e", 0.7379, 0.25, 0.4472]]}}, "notes_on_the_results": {"notes": ["Relaxed ZrS₃: space group P2_1/m, 8 atoms in the primitive cell, 21.64 Å³ per atom, 3.59 g/cm³", "Neighbours: Zr has 8 S (6 at 2.61 and 2 at 2.74 Å). S1 has 1 S at 2.06 Å and 2 Zr at 2.61 Å. S2 has 1 S at 2.06 Å and 2 Zr at 2.61 Å. S3 has 4 Zr (2 at 2.61 and 2 at 2.74 Å). The shortest Zr–Zr distance is 3.64 Å.", "The strongest bonds, judged by their lengths, form layers, and the shortest contact between those is S–S at 3.81 Å.", "Formation energy: −1.454 eV per atom, from ω-Zr (space group P6/mmm; r²SCANh puts this form 13 meV per atom lower than hcp Zr) and orthorhombic S₈ (space group Fddd).", "Magnetism: no moments.", "r²SCAN had relaxed the crystal to 21.69 Å³ per atom.", "Band gap (r²SCANh): 2.07 eV, indirect, from Γ to the zone-boundary point k = (0, 0, 0.5). The least direct gap is 2.09 eV, at the zone-boundary point k = (0, 0, 0.5). On this structure r²SCAN's gap is 1.49 eV, and its least direct gap is 1.52 eV. Here k is in the reciprocal axes of the conventional cell."]}, "run_times": {"this_calculation": ["r²SCAN single point, 3 runs (8 atoms): from 6 s (60 k-points, spin-polarised) to 10 s (210 k-points) on 4 vCPUs, summing to 22 s.", "r²SCAN relaxation (8 atoms, 60 k-points, 6 steps): 13 s on 4 vCPUs (AMD EPYC).", "r²SCAN relaxation (8 atoms, 210 k-points, 2 steps): 5 s on 16 vCPUs (AMD EPYC).", "r²SCANh relaxation (8 atoms, 32 k-points, 5 steps): 52 s on 16 vCPUs (Intel Xeon).", "r²SCAN single point with band energies, 2 runs (8 atoms, 60 k-points): 5 s (bands at 33 k-points) and 13 s (bands at 116 k-points) on 4 vCPUs.", "r²SCANh single point with band energies (8 atoms, 96 k-points, bands at 2 k-points): 13 s on 16 vCPUs (AMD EPYC).", "Together these used 22 vCPU-minutes."]}}